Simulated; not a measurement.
{"formula": "Ra4LuMn3O12", "space_group": "R-3m", "property": "electric field gradients and quadrupole couplings", "method": {"name": "r²SCAN+U (U = 1.7 eV on Mn)", "program": "dft", "known_error": "In our tests on 74 crystals, none a known magnet or with a U, 83 quadrupole couplings lay typically 10% from the measured ones, but small ones can be far off, and in four salts with nearly degenerate d orbitals Fe's Mössbauer splittings were mostly 1.6 to 3 times too large."}, "notes": ["The gradients are for atoms at rest. Vzz is the tensor's principal value of largest size. A coupling is the size of eQVzz/h, for the isotope's tabulated quadrupole moment Q (Stone, IAEA, INDC(NDS)-0833, 2021). A site's number counts its element's sites in the structure's order.", "Spin–orbit coupling is left out, which can move the gradients at and beside Lu. In our tests it moved some heavy elements' by next to nothing, and Bi's in Bi₂Se₃ by over half.", "We haven't compared a gradient at Ra1 and Ra2 with measurement, so the known error doesn't cover it.", "The gradients are those of the magnetic state, whose order, uneven filling of the orbitals or slight distortion can give a site a gradient or an asymmetry that the structure's symmetry forbids. Where it makes a site's atoms differ, the largest is given. An NQR line leaves out the hyperfine field of that order, which would split it.", "The remaining notes are on the crystal's structure and ground state.", "Nearly all the compounds of Ra from which the hull is built are copies of like elements' compounds, so a missing competing phase is likelier than usual.", "r²SCAN+U can choose the wrong magnetic order, or give one to a crystal that really has none."], "caution": "The crystal's structure or ground state is in some doubt; see the notes after the results.", "structure": {"cell": {"a": 5.883, "c": 28.521}, "sites": [["Ra", "6c", 0, 0, 0.1297], ["Ra", "6c", 0, 0, 0.2852], ["Lu", "3a", 0, 0, 0], ["Mn", "3b", 0, 0, 0.5], ["Mn", "6c", 0, 0, 0.4101], ["O", "18h", 0.1427, 0.8573, 0.4573], ["O", "18h", 0.1563, 0.8437, 0.6232]], "relaxed_in": "r²SCAN+U (U = 1.7 eV on Mn)", "starting_structure": "a guess, made by putting other elements into another crystal's structure, with its cell estimated from like compounds, by learned potentials and a fit to DFT's volumes"}, "values": {"sites": {"Ra1": {"Vzz_1e21_V_per_m2": 12.5, "asymmetry": 0.0}, "Ra2": {"Vzz_1e21_V_per_m2": 9.03, "asymmetry": 0.0}, "Lu": {"Vzz_1e21_V_per_m2": 5.06, "asymmetry": 0.0, "isotope": "175Lu", "quadrupole_coupling_size_MHz": 427, "highest_NQR_line_MHz": 91.6}, "Mn1": {"Vzz_1e21_V_per_m2": -1.87, "asymmetry": 0.0, "Vzz_axis": "along c", "isotope": "55Mn", "quadrupole_coupling_size_MHz": 14.9, "highest_NQR_line_MHz": 4.48}, "Mn2": {"Vzz_1e21_V_per_m2": 0.72, "asymmetry": 0.0, "Vzz_axis": "along c", "isotope": "55Mn", "quadrupole_coupling_size_MHz": 5.76, "highest_NQR_line_MHz": 1.73}, "O1": {"Vzz_1e21_V_per_m2": -7.4, "asymmetry": 0.16, "isotope": "17O", "quadrupole_coupling_size_MHz": 4.58, "highest_NQR_line_MHz": 1.37}, "O2": {"Vzz_1e21_V_per_m2": 6.38, "asymmetry": 0.17, "isotope": "17O", "quadrupole_coupling_size_MHz": 3.95, "highest_NQR_line_MHz": 1.18}}}, "ground_state": {"method": "r²SCAN+U", "program": "dft", "energy_above_hull_meV_per_atom": 1, "magnetic_order": "ferromagnetic", "kind_of_order_is_decided_in_this_method": false}, "notes_on_the_results": {"notes": ["By Löwdin's projections, Mn1's d orbitals hold 5.03 electrons, and dxy + dx²−y² − (dxz + dyz)/2 − dz² is +0.02, with z along the axis of Vzz; Mn2's d orbitals hold 5.00 electrons, and dxy + dx²−y² − (dxz + dyz)/2 − dz² is 0.00, with z along the axis of Vzz. These counts move charge from anions to cations, so they compare only between sites with like neighbours, and to about 0.03 electron. A positive imbalance makes Vzz more positive, but uneven p orbitals, which aren't counted, often outweigh it.", "At Ra1, Ra2, Lu, O1 and O2, a coarser mesh of k-points may change the gradient by up to a quarter, or by 0.04 × 10²¹ V/m² where it is small.", "The remaining notes are on the crystal's structure and ground state.", "The magnetic order is undecided, since the lowest states are too close to rank with confidence.", "The electrons with a U may settle in several states, and this is the lowest that a search found in this cell.", "The ground state's Fermi level lies about 0.2 eV below a gap of about 2.4 eV, with 1 hole between them for every 20 atoms. A functional without exact exchange, or a high symmetry, can spread out a carrier that the real crystal traps.", "The crystal comes out as a metal with its U, which suits insulators: a U favours moments, and an order of charges or orbitals that would open a gap can be missed."]}, "run_times": {"this_property": ["r²SCAN+U single point with electric field gradients, 2 runs (20 atoms, spin-polarised): 71 s (338 k-points) and 2.0 min (864 k-points) on 16 vCPUs (Intel Xeon).", "r²SCAN+U single point (20 atoms, 392 k-points, spin-polarised): 1.9 min on 16 vCPUs (Intel Xeon).", "Together these used 82 vCPU-minutes."]}}